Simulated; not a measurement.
{"material": "amorphous SiO₂/largely crystalline HfO₂ with an oxide layer of 50% In and 50% Li", "family": "dipole layers between amorphous silica and largely crystalline hafnia", "design": {"dopant": "Li", "codopant": "In", "share": 50}, "added_cations_1e14_per_cm2": {"In": 3.63, "Li": 3.63}, "method": "Learned potentials made this structure. NEP89 quenched the two films, and PET-MAD relaxed them, and then, with every mass set to 25 u, melted the middle of the stack at 5000 K, held it at 3200 K for 4.5 ps, cooled it to 1400 K in 9 ps and then to 100 K, and relaxed it. r²SCAN at 500 eV (PAW, Γ point, dipole correction) then relaxed it for up to 12 steps, towards 0.12 eV/Å. Atoms tagged 0 stayed where the potentials put them, and those tagged 2 moved as one body. The undoped stacks' and crystalline oxides' values were calculated beforehand in the DFT code, with the same PAW files. A threshold shift is the vacuum step of a blank, which is the same stack with a layer of HfO₂, less this stack's.", "check_against_measurements": "This method missed its check: for six elements, differences between mean shifts were 0.32 V off, where 0.25 was allowed and predicting no change gives 0.44. That supports a large change's direction, and not its size. The other quantities are unchecked. No measured shift was compared for In. No measured shift was compared for Li.", "limits": "There is no silicon channel, gate metal or fixed charge, and the layer was put at the interface by hand. The potentials have no explicit long-range electrostatics. PET-MAD's energies favour large dipoles more than r²SCAN's do, so it probably exaggerates differences between layers. The slab's free faces can set its gap. The melt's height is fixed by an assumed volume for each oxide, which the added thickness mostly repeats.", "note": "This is one small glass. Its step scatters from glass to glass by 0.6 to 1.2 V, depending on the layer, so only the mean of many is a prediction. A state's shares are as the DFT code divides it among the atoms, and another division would give other shares.", "zero_of_the_shifts": "The blank only adds HfO₂ to HfO₂, which should shift nothing, yet its vacuum step lies 0.26 ± 0.05 V from that of the stack with no layer, for an unknown cause. So the zero of these shifts is unsure by about that much, and those from the blank were mostly more negative than the measured ones.", "threshold_shift_of_all_cells_V": {"mean": -0.662, "standard_error": 0.074, "cells": 127, "mean_from_the_stack_with_no_layer": -0.394}, "r2SCAN": {"vacuum_step_hafnia_less_silica_eV": -0.854, "slab_gap_eV": 3.348, "highest_filled_state_shares": {"O": 0.96, "Si": 0.0, "Hf": 0.04, "Li": 0.0, "In": 0.0}, "lowest_empty_state_shares": {"O": 0.52, "Si": 0.02, "Hf": 0.06, "Li": 0.01, "In": 0.38}, "threshold_shift_V": -1.008, "largest_force_left_eV_per_angstrom": 0.094, "dopants": {"In": {"effective_coordination_number": 4.91, "oxygen_bond_angstrom": 2.14, "share_of_its_oxygens_on_Si": 0.33, "share_of_its_oxygens_on_Hf": 0.67}, "Li": {"effective_coordination_number": 3.58, "oxygen_bond_angstrom": 1.93, "share_of_its_oxygens_on_Si": 0.47, "share_of_its_oxygens_on_Hf": 0.67}}, "Si_O_Si_bridges": 44, "oxygens_on_one_Si": 8, "O_O_bonds": 0}, "structure_from_the_learned_potentials": {"cell_angstrom": [10.5, 10.5, 28.0], "elements": "O O O O Si O Si O O O O O Si O O Si Si Si O Si Si O O O Si O Si O O Si O O O Si O O O O O Si Si O O Si O O O O O Si Si O O O O O O Si Si O Si O O O Si Si O O Si O O Si O Hf Hf O O O O O O O O O O O O Hf O O Hf Hf O O O Hf Hf O O Hf O Hf Hf O Hf Hf Hf Hf O O Hf O Hf O O O O O O O O O O Hf O O O O Hf Hf Hf Hf O O O O Hf O Hf O O Hf O O Li O O O In In O O O In Li O Li Li In O", "tags": "0100111100100001010001101111000100100000111011001000101111110001101011012121122222111221122212221112111211211122221211112111212221121222222121111111111111111111", "positions_angstrom": [[7.958, 3.794, 7.712], [6.126, 8.613, 10.119], [5.118, 6.359, 5.412], [9.864, 5.05, 6.161], [2.96, 9.558, 9.641], [1.046, 2.772, 9.993], [3.88, 4.854, 10.47], [6.963, 10.001, 12.522], [9.252, 0.925, 7.864], [0.346, 1.408, 5.73], [5.15, 5.897, 10.277], [6.62, 9.999, 7.726], [1.799, 3.466, 8.674], [5.679, 4.941, 7.501], [5.818, 0.955, 5.553], [10.294, 7.794, 12.321], [1.825, 1.175, 6.408], [6.607, 6.2, 11.029], [1.164, 7.209, 6.619], [4.845, 2.131, 6.104], [5.746, 4.946, 5.868], [6.381, 3.404, 9.744], [6.521, 2.064, 11.993], [1.703, 10.051, 6.414], [1.025, 1.237, 10.558], [3.92, 7.073, 12.878], [9.13, 6.896, 14.938], [6.938, 4.77, 11.804], [5.318, 7.782, 7.742], [0.31, 5.913, 7.193], [3.46, 8.271, 6.067], [4.499, 3.759, 11.55], [8.858, 8.914, 8.892], [5.643, 9.071, 8.675], [3.159, 8.44, 10.836], [2.117, 8.838, 8.492], [7.311, 4.863, 5.403], [4.976, 3.59, 5.352], [1.847, 2.175, 7.696], [2.095, 8.552, 6.894], [9.081, 7.385, 9.441], [9.979, 9.355, 12.653], [7.851, 0.588, 10.211], [9.296, 1.217, 6.234], [9.325, 6.89, 13.267], [3.264, 3.987, 9.235], [4.357, 10.012, 8.993], [9.771, 6.56, 8.218], [7.77, 6.547, 9.946], [6.4, 3.652, 8.185], [5.002, 7.804, 6.142], [8.697, 2.614, 5.658], [10.031, 7.484, 10.756], [8.28, 0.032, 5.684], [10.378, 0.27, 10.011], [0.963, 1.14, 12.207], [2.639, 5.77, 10.994], [8.992, 0.024, 9.193], [7.557, 0.803, 11.82], [1.348, 7.481, 12.564], [6.719, 10.214, 6.089], [3.318, 1.574, 5.83], [5.481, 2.404, 7.614], [0.064, 0.462, 14.641], [10.235, 0.431, 13.095], [8.514, 4.124, 6.216], [2.408, 0.446, 10.244], [6.064, 8.851, 5.464], [6.111, 3.457, 11.328], [6.484, 7.171, 12.364], [1.253, 4.799, 7.925], [2.734, 7.161, 11.83], [6.526, 2.706, 20.824], [9.2, 9.802, 18.481], [7.991, 2.704, 22.217], [8.552, 5.484, 15.545], [10.423, 4.343, 19.034], [1.273, 6.206, 20.828], [1.273, 9.711, 20.824], [1.276, 2.709, 20.834], [9.249, 9.719, 20.627], [4.037, 7.96, 22.583], [7.979, 1.038, 18.751], [2.732, 6.205, 17.025], [5.277, 8.199, 15.078], [6.843, 4.452, 22.646], [4.0, 9.72, 20.628], [4.269, 10.007, 15.099], [3.985, 9.968, 13.137], [4.035, 4.458, 22.594], [5.413, 7.954, 21.118], [7.996, 6.203, 22.216], [2.704, 8.107, 18.695], [1.598, 7.959, 22.636], [9.251, 2.707, 20.635], [5.407, 0.956, 21.116], [7.053, 4.425, 16.496], [0.196, 9.768, 17.129], [0.432, 2.689, 17.116], [0.157, 0.959, 21.119], [5.23, 1.049, 18.922], [6.588, 8.18, 16.82], [3.785, 9.784, 18.458], [6.848, 7.954, 22.642], [4.194, 6.319, 18.441], [6.615, 1.062, 17.227], [7.996, 9.708, 22.213], [4.068, 2.849, 18.452], [10.437, 1.016, 19.058], [2.771, 1.069, 18.154], [2.745, 6.206, 22.213], [6.523, 9.706, 20.828], [2.744, 2.708, 22.222], [9.283, 4.458, 22.59], [10.436, 7.693, 15.461], [1.592, 0.956, 22.646], [2.527, 4.114, 18.98], [3.079, 3.433, 16.607], [5.669, 4.432, 14.735], [7.998, 4.601, 18.27], [9.282, 0.956, 22.592], [10.475, 8.0, 18.975], [5.096, 4.565, 19.022], [9.231, 6.182, 18.587], [6.84, 0.956, 22.642], [7.875, 9.935, 16.829], [4.034, 0.959, 22.59], [1.595, 4.46, 22.648], [0.16, 7.959, 21.115], [9.228, 2.675, 18.392], [1.266, 7.912, 17.22], [0.159, 4.456, 21.122], [8.078, 7.783, 18.17], [9.25, 6.209, 20.631], [9.288, 7.96, 22.584], [4.003, 6.204, 20.63], [2.744, 9.711, 22.212], [4.0, 2.711, 20.636], [5.408, 4.453, 21.122], [7.837, 7.885, 15.132], [6.524, 6.202, 20.831], [1.494, 4.48, 17.41], [5.275, 7.994, 18.864], [5.595, 2.935, 17.057], [9.56, 9.528, 15.571], [8.039, 2.579, 16.668], [5.636, 1.02, 15.257], [5.296, 9.807, 17.067], [4.428, 2.765, 15.176], [5.248, 8.932, 11.954], [2.955, 1.244, 14.867], [0.228, 6.089, 17.292], [2.742, 9.418, 16.418], [1.397, 0.895, 16.314], [2.691, 0.785, 13.027], [8.92, 1.23, 12.595], [7.694, 8.473, 13.318], [1.437, 2.12, 18.952], [5.39, 6.371, 14.159], [5.87, 6.193, 16.933]]}, "structure_after_r2SCAN": {"cell_angstrom": [10.5, 10.5, 28.0], "elements": "O O O O Si O Si O O O O O Si O O Si Si Si O Si Si O O O Si O Si O O Si O O O Si O O O O O Si Si O O Si O O O O O Si Si O O O O O O Si Si O Si O O O Si Si O O Si O O Si O Hf Hf O O O O O O O O O O O O Hf O O Hf Hf O O O Hf Hf O O Hf O Hf Hf O Hf Hf Hf Hf O O Hf O Hf O O O O O O O O O O Hf O O O O Hf Hf Hf Hf O O O O Hf O Hf O O Hf O O Li O O O In In O O O In Li O Li Li In O", "tags": "0100111100100001010001101111000100100000111011001000101111110001101011012121122222111221122212221112111211211122221211112111212221121222222121111111111111111111", "positions_angstrom": [[7.958, 3.794, 7.712], [6.154, 8.62, 10.105], [5.118, 6.359, 5.412], [9.864, 5.05, 6.161], [2.96, 9.579, 9.629], [0.986, 2.807, 9.939], [3.925, 4.882, 10.512], [7.09, 10.054, 12.493], [9.252, 0.925, 7.864], [0.346, 1.408, 5.73], [5.205, 5.911, 10.299], [6.62, 9.999, 7.726], [1.799, 3.466, 8.674], [5.679, 4.941, 7.501], [5.818, 0.955, 5.553], [10.429, 7.961, 12.264], [1.825, 1.175, 6.408], [6.668, 6.233, 11.058], [1.164, 7.209, 6.619], [4.845, 2.131, 6.104], [5.746, 4.946, 5.868], [6.372, 3.412, 9.738], [6.576, 2.103, 11.981], [1.703, 10.051, 6.414], [1.038, 1.271, 10.477], [4.029, 7.275, 12.916], [9.33, 7.246, 14.868], [7.026, 4.787, 11.769], [5.318, 7.782, 7.742], [0.31, 5.913, 7.193], [3.46, 8.271, 6.067], [4.553, 3.78, 11.584], [8.858, 8.914, 8.892], [5.643, 9.071, 8.675], [3.173, 8.494, 10.829], [2.117, 8.838, 8.492], [7.311, 4.863, 5.403], [4.976, 3.59, 5.352], [1.847, 2.175, 7.696], [2.095, 8.552, 6.894], [9.138, 7.408, 9.455], [10.161, 9.532, 12.584], [7.875, 0.635, 10.178], [9.296, 1.217, 6.234], [9.422, 7.106, 13.204], [3.243, 4.014, 9.296], [4.357, 10.012, 8.993], [9.771, 6.56, 8.218], [7.85, 6.577, 9.991], [6.4, 3.652, 8.185], [5.002, 7.804, 6.142], [8.697, 2.614, 5.658], [10.156, 7.598, 10.71], [8.28, 0.032, 5.684], [10.402, 0.265, 9.987], [1.069, 1.292, 12.109], [2.735, 5.815, 11.106], [9.005, 0.022, 9.188], [7.633, 0.872, 11.79], [1.444, 7.561, 12.59], [6.719, 10.214, 6.089], [3.318, 1.574, 5.83], [5.481, 2.404, 7.614], [0.212, 0.79, 14.534], [10.357, 0.619, 13.01], [8.514, 4.124, 6.216], [2.418, 0.505, 10.135], [6.064, 8.851, 5.464], [6.168, 3.494, 11.326], [6.571, 7.234, 12.354], [1.253, 4.799, 7.925], [2.833, 7.248, 11.873], [6.863, 3.164, 20.59], [9.508, 10.232, 18.276], [8.328, 3.162, 21.983], [8.88, 5.848, 15.567], [10.77, 4.78, 18.792], [1.61, 6.664, 20.594], [1.61, 10.169, 20.59], [1.613, 3.167, 20.6], [9.586, 10.177, 20.393], [4.374, 8.418, 22.349], [8.294, 1.468, 18.534], [3.055, 6.678, 16.719], [5.48, 8.646, 14.926], [7.18, 4.91, 22.412], [4.337, 10.178, 20.394], [4.52, 10.442, 14.892], [4.124, 10.277, 12.954], [4.372, 4.916, 22.36], [5.75, 8.412, 20.884], [8.333, 6.661, 21.982], [3.007, 8.536, 18.476], [1.935, 8.417, 22.402], [9.588, 3.165, 20.401], [5.744, 1.414, 20.882], [7.313, 4.789, 16.385], [0.491, 10.203, 16.937], [0.758, 3.137, 16.888], [0.494, 1.417, 20.885], [5.543, 1.485, 18.72], [6.827, 8.617, 16.699], [4.068, 10.246, 18.258], [7.186, 8.412, 22.408], [4.441, 6.725, 18.222], [6.916, 1.469, 17.026], [8.333, 10.166, 21.979], [4.384, 3.304, 18.248], [10.758, 1.462, 18.822], [3.081, 1.543, 17.948], [3.082, 6.664, 21.979], [6.86, 10.164, 20.594], [3.081, 3.166, 21.988], [9.62, 4.916, 22.356], [10.607, 8.125, 15.303], [1.928, 1.414, 22.412], [2.914, 4.72, 18.74], [3.41, 3.891, 16.396], [5.982, 4.759, 14.606], [8.295, 4.994, 18.142], [9.62, 1.414, 22.358], [10.774, 8.44, 18.747], [5.469, 5.01, 18.771], [9.535, 6.594, 18.351], [7.177, 1.414, 22.408], [8.156, 10.321, 16.637], [4.37, 1.417, 22.356], [1.932, 4.918, 22.414], [0.498, 8.417, 20.88], [9.542, 3.113, 18.179], [1.566, 8.36, 17.011], [0.496, 4.914, 20.888], [8.356, 8.181, 17.986], [9.587, 6.667, 20.396], [9.624, 8.418, 22.35], [4.34, 6.662, 20.396], [3.081, 10.169, 21.978], [4.337, 3.169, 20.402], [5.745, 4.911, 20.888], [7.994, 8.168, 15.022], [6.861, 6.66, 20.597], [1.821, 4.941, 17.169], [5.574, 8.405, 18.616], [5.884, 3.3, 16.867], [9.764, 9.9, 15.444], [8.341, 2.998, 16.472], [5.906, 1.428, 15.037], [5.565, 10.268, 16.875], [4.694, 3.149, 14.943], [5.337, 9.016, 11.949], [3.181, 1.675, 14.638], [0.577, 6.541, 17.095], [3.005, 9.891, 16.228], [1.65, 1.327, 16.1], [2.893, 1.154, 12.826], [9.012, 1.355, 12.497], [7.844, 8.52, 13.165], [1.732, 2.582, 18.711], [5.519, 6.71, 14.293], [6.077, 6.606, 16.661]]}, "run_times": ["melt and quench of 2 cells with the learned potential PET-MAD, 64 runs (160 atoms): 4,083 to 8,524 s each on 4 vCPUs (AMD EPYC).", "r²SCAN relaxation, 127 runs (160 atoms): 105 to 904 s each on 16 vCPUs (AMD EPYC, Intel Xeon).", "HSE06 single point, 4 runs (160 atoms): 442 to 1,433 s each on 16 vCPUs (AMD EPYC, Intel Xeon)."]}